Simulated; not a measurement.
{"formula": "ScCu4Zn8", "space_group": "I4/mmm", "property": "orbital make-up of the electronic states", "method": {"name": "r²SCAN, with Löwdin's projections of the states", "program": "our DFT code", "known_error": "In our tests on 61 crystals, our DFT code and VASP agreed within 0.05 eV on a centre and 1 point on a share nine times in ten, but another choice of orbitals often changes a share by 10 to 60% of itself, and typically moves a centre by 0.1 eV, or by 0.3 for an early metal's d and 0.7 for a metal's p."}, "notes": ["Our DFT code projects the states on free atoms' orbitals, made orthogonal by Löwdin's method, and our own script averages over energy, so counts and shares are approximate.", "A shell's centre is the mean energy of the middle 80% of its filled states, over all its element's atoms, and its marks are the means around their 10% and 90% points. Its count includes its share of the bonds, so a formally empty shell has one too.", "In our tests against measurement (in arXiv:1505.05245 and arXiv:2007.11150), r²SCAN put the d states of Zn and Cd 1.6 to 3.2 eV too high.", "Energies are from the Fermi level, and states are counted down to −12 eV, or −17 for Sc 3d and Zn 3d. A shell may have gaps between its marks, so its centre is a mean and needn't be a level. Weight in a distant band can pull a mark far out, and the centre too.", "Densities of states are of both spins, and are converged to about 5%, except beside narrow peaks and in dips. Those at the Fermi level are averaged over about 0.1 eV, so beside a steep edge they take in its tail.", "The d shell of Sc is wide enough to take in part of the neighbours' states, so its weight in the filled states and at the Fermi level can be too high."], "caution": "Some of these results are doubtful; see the notes after them.", "values": {"filled_shells": {"Sc 3d": {"electrons_per_atom": 2.2, "centre_eV": -1.68, "lower_mark_eV": -5.9, "upper_mark_eV": -0.1}, "Cu 3d": {"electrons_per_atom": 9.8, "centre_eV": -3.44, "lower_mark_eV": -4.6, "upper_mark_eV": -2.5}, "Zn 3d": {"electrons_per_atom": 10.0, "centre_eV": -7.59, "lower_mark_eV": -8.1, "upper_mark_eV": -7.0}}, "states_at_the_fermi_level_per_eV_per_atom": 0.4, "mean_states_per_eV_per_atom_in_ranges_from_the_fermi_level": {"−1.5 to 0 eV": 0.37, "−0.3 to 0 eV": 0.4, "0 to 0.3 eV": 0.39, "0 to 1.5 eV": 0.3}, "shares_at_the_fermi_level_percent": {"Sc 3d": 33, "Cu 3d": 8, "Zn 3d": 1, "the rest": 58}, "states_at_the_fermi_level_per_eV_per_atom_of_its_element": {"Sc 3d": 1.71, "Cu 3d": 0.11, "Zn 3d": 0.009}}, "structure": {"cell": {"a": 8.563, "c": 4.895}, "sites": [["Sc", "2a", 0, 0, 0], ["Cu", "8f", 0.25, 0.25, 0.25], ["Zn", "8i", 0.3454, 0, 0], ["Zn", "8j", 0.2852, 0.5, 0]], "relaxed_in": "r²SCAN", "starting_structure": "a calculated one from the Alexandria database"}, "ground_state": {"method": "r²SCAN", "program": "our DFT code", "energy_above_hull_meV_per_atom": 0, "magnetic_order": "none"}, "notes_on_the_results": {"notes": ["Within 1.5 eV of the Fermi level the density of states, per eV and atom and averaged over about 0.1 eV, is highest (0.41) at +0.10 eV. Within 1.5 eV of the Fermi level it is lowest (0.21) at +0.90 eV.", "The rest of the states lies in shells that aren't named, such as most elements' outer s, or in no orbital, as between the atoms. At the Fermi level it is so large that the named shells are a poor description. Most metals' empty p shells aren't projected on, so their neighbours' counts and shares take in part of that weight."]}, "run_times": {"this_property": ["Our DFT code, r²SCAN single point with density of states (13 atoms, 9×9×9 k-mesh, 16×16×16 k-mesh for the density of states): 48 s on 16 vCPUs (AMD EPYC)."]}}